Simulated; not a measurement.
{"material": "monolayer HfS₂ on CuZn(110)", "family": "contacts to monolayer semiconductors", "design": {"channel": "HfS2", "contact": "CuZn", "face": null}, "system": "monolayer HfS₂ on CuZn(110)", "channel": "HfS₂", "contact": "CuZn", "contact_structure": "B2", "contact_face": "(110)", "method": "One unstrained sheet on a slab of the contact, relaxed in r²SCAN+rVV10 by our DFT code, with 0.1 eV of Gaussian smearing, from a structure that the learned potential PET-MAD had chosen and relaxed. The free sheet's HSE06 band edges, with spin–orbit shifts from r²SCAN in VASP, are placed by the electrostatic potential at the sheet's innermost atoms. The values are the cells' weighted mean.", "check_against_measurements": {"summary": "Against published spectra of 18 monolayers on clean conductors (such as those of Bruix et al.), hole barriers were 0.20 eV off (root mean square, and 0.64 at worst), and the change from one channel to another 0.13 eV off, while three monolayer transistors' electron barriers (Xing et al. and Liu et al.) were 0.16 to 0.63 eV under the calculated ones. The change from one contact to another is much less sure: in those spectra it was 0.23 eV off, no better than predicting no change (0.20), and in devices, mostly of thicker flakes that were calculated as one sheet, it was 0.34 eV off against 0.42, a gain that rests on one laboratory's series, with only 5 of 14 large calculated changes measured at half their size or more. One more measured contact gave no result, as its relaxation didn't settle. A later comparison, with one spectrum each of MoSSe, WSSe, PtTe₂, phosphorene, arsenene and PbI₂ (such as that of Sakano et al.), was worse: their hole barriers were 0.38 eV off (0.73 for phosphorene), and a change of channel 0.41 eV, against 0.73 for predicting none. Beyond those, only the dichalcogenides of Mo and W, PtSe₂, InSe and GaSe were compared. The other properties, the metallic compounds and most of the other contacts weren't.", "properties": {"electron barrier": {"bar": "missed, with an error of 0.23 eV in a change of contact in spectra, against 0.20 for predicting no change, though it met the bar in devices and, over all the spectra, for a change of channel", "least_change_taken_as_resolved": "0.45 eV"}, "hole barrier": {"bar": "missed, with an error of 0.23 eV in a change of contact in spectra, against 0.20 for predicting no change, though it met the bar in devices and, over all the spectra, for a change of channel", "least_change_taken_as_resolved": "0.45 eV"}}, "failed": {"a barrier's change between two contacts, against spectra": "an error in a change of 0.23 eV, against a bar of 0.40 and 0.20 for predicting no change, though it beat that against devices"}}, "limits": "This is an ideal, clean and static contact to an undoped sheet, unlike a metal that is evaporated straight onto one. The free sheet's edges are moved rigidly, which leaves out the contact's screening of the gap and the mixing of their states. Barriers read from transistors can be far lower. Only pure Fe, Co and Ni have spin, and no charge density wave is looked for, though a contact's free top layer can relax into one. The sheet can shift one thin slab's work function by up to about 0.3 eV.", "caution": "Some of these results are doubtful; see the notes after them.", "definitions": "The electron barrier is the sheet's conduction edge less the Fermi level, and the hole barrier the Fermi level less its valence edge. The spacing is between the two facing planes of atoms. The work of separation parts the two without letting either relax.", "free_sheet": {"structure": "1T", "lattice_A": [3.633, 3.633], "ionisation_energy_eV": 6.946, "electron_affinity_eV": 4.893}, "values": {"electron_barrier_eV": 0.307, "hole_barrier_eV": 1.746, "work_function_of_slab_underside_eV": 4.776, "vacuum_level_change_on_adding_sheet_eV": 0.334, "rigid_work_of_separation_J_per_m2": 0.488, "spacing_between_outer_planes_A": 2.761}, "cells": [{"contact_thickness": "5 planes", "contact_strains": [-0.0021, -0.0406], "area_A2": 137.18, "weight": 0.5, "values": {"electron_barrier_eV": 0.289, "hole_barrier_eV": 1.764, "work_function_of_slab_underside_eV": 4.743, "vacuum_level_change_on_adding_sheet_eV": 0.31, "rigid_work_of_separation_J_per_m2": 0.545, "spacing_between_outer_planes_A": 2.589}, "largest_force_eV_per_A": 0.006, "structure_from_learned_potential": {"cell_A": [[-1.817, 9.439, 0.0], [-14.533, 0.0, 0.0], [0.0, 0.0, 28.472]], "symbols": ["Hf", "S", "S", "Hf", "S", "S", "Hf", "S", "S", "Hf", "S", "S", "Hf", "S", "S", "Hf", "S", "S", "Hf", "S", "S", "Hf", "S", "S", "Hf", "S", "S", "Hf", "S", "S", "Hf", "S", "S", "Hf", "S", "S", "Zn", "Zn", "Zn", "Zn", "Zn", "Zn", "Zn", "Zn", "Zn", "Zn", "Zn", "Zn", "Cu", "Cu", "Cu", "Cu", "Cu", "Cu", "Cu", "Cu", "Cu", "Cu", "Cu", "Cu", "Zn", "Zn", "Zn", "Zn", "Zn", "Zn", "Zn", "Zn", "Zn", "Zn", "Zn", "Zn", "Cu", "Cu", "Cu", "Cu", "Cu", "Cu", "Cu", "Cu", "Cu", "Cu", "Cu", "Cu", "Zn", "Zn", "Zn", "Zn", "Zn", "Zn", "Zn", "Zn", "Zn", "Zn", "Zn", "Zn", "Cu", "Cu", "Cu", "Cu", "Cu", "Cu", "Cu", "Cu", "Cu", "Cu", "Cu", "Cu", "Zn", "Zn", "Zn", "Zn", "Zn", "Zn", "Zn", "Zn", "Zn", "Zn", "Zn", "Zn", "Cu", "Cu", "Cu", "Cu", "Cu", "Cu", "Cu", "Cu", "Cu", "Cu", "Cu", "Cu", "Zn", "Zn", "Zn", "Zn", "Zn", "Zn", "Zn", "Zn", "Zn", "Zn", "Zn", "Zn", "Cu", "Cu", "Cu", "Cu", "Cu", "Cu", "Cu", "Cu", "Cu", "Cu", "Cu", "Cu"], "positions_A": [[-17.704, 2.842, 19.799], [-17.732, 4.896, 21.288], [-15.829, 3.934, 18.42], [-19.523, 5.976, 19.871], [-19.514, 8.063, 21.303], [-17.654, 7.025, 18.428], [-21.341, 9.113, 19.904], [-21.3, 11.234, 21.274], [-19.503, 10.123, 18.375], [-14.056, 2.838, 19.959], [-14.106, 4.912, 21.428], [-12.225, 3.903, 18.555], [-15.864, 5.99, 19.965], [-15.93, 8.08, 21.395], [-14.028, 7.041, 18.551], [-17.686, 9.14, 19.906], [-17.761, 11.243, 21.305], [-15.843, 10.186, 18.49], [-10.44, 2.825, 20.031], [-10.417, 4.925, 21.462], [-8.664, 3.869, 18.509], [-12.255, 5.979, 20.058], [-12.258, 8.086, 21.472], [-10.467, 7.017, 18.564], [-14.068, 9.131, 20.021], [-14.098, 11.234, 21.44], [-12.255, 10.167, 18.563], [-6.822, 2.825, 19.916], [-6.763, 4.921, 21.343], [-5.044, 3.897, 18.368], [-8.641, 5.964, 19.994], [-8.574, 8.08, 21.397], [-6.867, 7.019, 18.433], [-10.448, 9.11, 20.026], [-10.394, 11.231, 21.417], [-8.67, 10.127, 18.453], [-0.013, -0.059, 15.662], [-1.652, 2.324, 15.569], [-4.863, -0.007, 15.558], [-3.309, 4.724, 15.55], [-6.52, 2.388, 15.576], [-9.662, -0.008, 15.675], [-4.994, 7.091, 15.565], [-8.159, 4.763, 15.66], [-11.357, 2.361, 15.621], [-9.81, 7.124, 15.721], [-13.045, 4.713, 15.666], [-14.715, 7.049, 15.709], [-2.457, 0.012, 15.982], [-4.086, 2.358, 15.846], [-7.246, 0.067, 16.038], [-5.718, 4.718, 15.947], [-8.933, 2.391, 15.868], [-12.103, -0.011, 15.846], [-7.38, 7.095, 16.042], [-10.6, 4.74, 15.822], [-13.777, 2.312, 15.878], [-12.264, 7.071, 15.866], [-0.924, 4.654, 16.019], [-2.609, 7.051, 16.044], [-12.943, 1.18, 13.828], [-14.609, 3.54, 13.828], [-3.255, 1.18, 13.828], [-1.741, 5.9, 13.828], [-4.92, 3.54, 13.828], [-8.099, 1.18, 13.828], [-3.406, 8.26, 13.828], [-6.585, 5.9, 13.828], [-9.764, 3.54, 13.828], [-8.25, 8.26, 13.828], [-11.43, 5.9, 13.828], [-13.095, 8.26, 13.828], [-0.833, 1.18, 13.393], [-2.498, 3.54, 13.393], [-5.677, 1.18, 13.393], [-4.163, 5.9, 13.393], [-7.342, 3.54, 13.393], [-10.521, 1.18, 13.393], [-5.828, 8.26, 13.393], [-9.007, 5.9, 13.393], [-12.186, 3.54, 13.393], [-10.673, 8.26, 13.393], [-13.852, 5.9, 13.393], [-15.517, 8.26, 13.393], [-11.354, 2.36, 11.295], [-13.019, 4.72, 11.295], [-1.665, 2.36, 11.295], [-14.684, 7.08, 11.295], [-3.33, 4.72, 11.295], [-6.51, 2.36, 11.295], [0.0, 0.0, 11.295], [-4.996, 7.08, 11.295], [-8.175, 4.72, 11.295], [-4.844, 0.0, 11.295], [-9.84, 7.08, 11.295], [-9.689, 0.0, 11.295], [-13.776, 2.36, 11.729], [-0.908, 4.72, 11.729], [-4.087, 2.36, 11.729], [-2.574, 7.08, 11.729], [-5.753, 4.72, 11.729], [-8.932, 2.36, 11.729], [-2.422, 0.0, 11.729], [-7.418, 7.08, 11.729], [-10.597, 4.72, 11.729], [-7.266, 0.0, 11.729], [-12.262, 7.08, 11.729], [-12.111, 0.0, 11.729], [-9.764, 3.54, 9.567], [-11.43, 5.9, 9.567], [-14.609, 3.54, 9.567], [-13.095, 8.26, 9.567], [-1.741, 5.9, 9.567], [-4.92, 3.54, 9.567], [-12.943, 1.18, 9.567], [-3.406, 8.26, 9.567], [-6.585, 5.9, 9.567], [-3.255, 1.18, 9.567], [-8.25, 8.26, 9.567], [-8.099, 1.18, 9.567], [-12.186, 3.54, 9.152], [-13.852, 5.9, 9.152], [-2.498, 3.54, 9.152], [-15.517, 8.26, 9.152], [-4.163, 5.9, 9.152], [-7.342, 3.54, 9.152], [-0.833, 1.18, 9.152], [-5.828, 8.26, 9.152], [-9.007, 5.9, 9.152], [-5.677, 1.18, 9.152], [-10.673, 8.26, 9.152], [-10.521, 1.18, 9.152], [-8.175, 4.72, 7.0], [-9.84, 7.08, 7.0], [-13.019, 4.72, 7.0], [-9.689, 0.0, 7.0], [-14.684, 7.08, 7.0], [-3.33, 4.72, 7.0], [-11.354, 2.36, 7.0], [0.0, 0.0, 7.0], [-4.996, 7.08, 7.0], [-1.665, 2.36, 7.0], [-4.844, 0.0, 7.0], [-6.51, 2.36, 7.0], [-10.597, 4.72, 7.453], [-12.262, 7.08, 7.453], [-0.908, 4.72, 7.453], [-12.111, 0.0, 7.453], [-2.574, 7.08, 7.453], [-5.753, 4.72, 7.453], [-13.776, 2.36, 7.453], [-2.422, 0.0, 7.453], [-7.418, 7.08, 7.453], [-4.087, 2.36, 7.453], [-7.266, 0.0, 7.453], [-8.932, 2.36, 7.453]]}, "structure_after_dft": {"cell_A": [[-1.817, 9.439, 0.0], [-14.533, 0.0, 0.0], [0.0, 0.0, 28.472]], "symbols": ["Hf", "S", "S", "Hf", "S", "S", "Hf", "S", "S", "Hf", "S", "S", "Hf", "S", "S", "Hf", "S", "S", "Hf", "S", "S", "Hf", "S", "S", "Hf", "S", "S", "Hf", "S", "S", "Hf", "S", "S", "Hf", "S", "S", "Zn", "Zn", "Zn", "Zn", "Zn", "Zn", "Zn", "Zn", "Zn", "Zn", "Zn", "Zn", "Cu", "Cu", "Cu", "Cu", "Cu", "Cu", "Cu", "Cu", "Cu", "Cu", "Cu", "Cu", "Zn", "Zn", "Zn", "Zn", "Zn", "Zn", "Zn", "Zn", "Zn", "Zn", "Zn", "Zn", "Cu", "Cu", "Cu", "Cu", "Cu", "Cu", "Cu", "Cu", "Cu", "Cu", "Cu", "Cu", "Zn", "Zn", "Zn", "Zn", "Zn", "Zn", "Zn", "Zn", "Zn", "Zn", "Zn", "Zn", "Cu", "Cu", "Cu", "Cu", "Cu", "Cu", "Cu", "Cu", "Cu", "Cu", "Cu", "Cu", "Zn", "Zn", "Zn", "Zn", "Zn", "Zn", "Zn", "Zn", "Zn", "Zn", "Zn", "Zn", "Cu", "Cu", "Cu", "Cu", "Cu", "Cu", "Cu", "Cu", "Cu", "Cu", "Cu", "Cu", "Zn", "Zn", "Zn", "Zn", "Zn", "Zn", "Zn", "Zn", "Zn", "Zn", "Zn", "Zn", "Cu", "Cu", "Cu", "Cu", "Cu", "Cu", "Cu", "Cu", "Cu", "Cu", "Cu", "Cu"], "positions_A": [[-17.705, 2.863, 19.651], [-17.747, 4.901, 21.162], [-15.823, 3.971, 18.289], [-19.531, 6.0, 19.76], [-19.528, 8.078, 21.193], [-17.65, 7.042, 18.316], [-21.35, 9.128, 19.793], [-21.305, 11.265, 21.12], [-19.504, 10.113, 18.238], [-14.062, 2.856, 19.844], [-14.104, 4.928, 21.318], [-12.24, 3.93, 18.42], [-15.877, 6.008, 19.886], [-15.935, 8.1, 21.3], [-14.051, 7.063, 18.439], [-17.692, 9.151, 19.814], [-17.776, 11.273, 21.168], [-15.851, 10.193, 18.374], [-10.452, 2.84, 19.898], [-10.426, 4.938, 21.334], [-8.67, 3.893, 18.364], [-12.264, 5.993, 19.94], [-12.262, 8.097, 21.36], [-10.466, 7.038, 18.438], [-14.073, 9.145, 19.914], [-14.098, 11.259, 21.316], [-12.264, 10.17, 18.436], [-6.831, 2.843, 19.779], [-6.772, 4.932, 21.213], [-5.065, 3.938, 18.211], [-8.642, 5.985, 19.886], [-8.583, 8.096, 21.284], [-6.877, 7.045, 18.309], [-10.458, 9.128, 19.916], [-10.402, 11.258, 21.282], [-8.68, 10.129, 18.32], [-0.031, -0.029, 15.676], [-1.655, 2.324, 15.562], [-4.878, -0.0, 15.556], [-3.296, 4.728, 15.543], [-6.515, 2.38, 15.566], [-9.685, 0.012, 15.671], [-4.993, 7.082, 15.558], [-8.149, 4.745, 15.669], [-11.355, 2.359, 15.619], [-9.819, 7.12, 15.73], [-13.027, 4.711, 15.661], [-14.706, 7.036, 15.731], [-2.488, 0.036, 15.962], [-4.082, 2.368, 15.789], [-7.264, 0.083, 16.011], [-5.695, 4.68, 15.934], [-8.935, 2.393, 15.8], [-12.12, -0.01, 15.783], [-7.374, 7.078, 16.001], [-10.592, 4.731, 15.756], [-13.771, 2.326, 15.813], [-12.262, 7.08, 15.778], [-0.912, 4.631, 15.993], [-2.615, 7.072, 16.009], [-12.943, 1.18, 13.803], [-14.609, 3.54, 13.803], [-3.255, 1.18, 13.803], [-1.741, 5.9, 13.803], [-4.92, 3.54, 13.803], [-8.099, 1.18, 13.803], [-3.406, 8.26, 13.803], [-6.585, 5.9, 13.803], [-9.764, 3.54, 13.803], [-8.25, 8.26, 13.803], [-11.43, 5.9, 13.803], [-13.095, 8.26, 13.803], [-0.833, 1.18, 13.452], [-2.498, 3.54, 13.452], [-5.677, 1.18, 13.452], [-4.163, 5.9, 13.452], [-7.342, 3.54, 13.452], [-10.521, 1.18, 13.452], [-5.828, 8.26, 13.452], [-9.007, 5.9, 13.452], [-12.186, 3.54, 13.452], [-10.673, 8.26, 13.452], [-13.852, 5.9, 13.452], [-15.517, 8.26, 13.452], [-11.354, 2.36, 11.372], [-13.019, 4.72, 11.372], [-1.665, 2.36, 11.372], [-14.684, 7.08, 11.372], [-3.33, 4.72, 11.372], [-6.51, 2.36, 11.372], [0.0, 0.0, 11.372], [-4.996, 7.08, 11.372], [-8.175, 4.72, 11.372], [-4.844, 0.0, 11.372], [-9.84, 7.08, 11.372], [-9.689, 0.0, 11.372], [-13.776, 2.36, 11.732], [-0.908, 4.72, 11.732], [-4.087, 2.36, 11.732], [-2.574, 7.08, 11.732], [-5.753, 4.72, 11.732], [-8.932, 2.36, 11.732], [-2.422, 0.0, 11.732], [-7.418, 7.08, 11.732], [-10.597, 4.72, 11.732], [-7.266, 0.0, 11.732], [-12.262, 7.08, 11.732], [-12.111, 0.0, 11.732], [-9.764, 3.54, 9.587], [-11.43, 5.9, 9.587], [-14.609, 3.54, 9.587], [-13.095, 8.26, 9.587], [-1.741, 5.9, 9.587], [-4.92, 3.54, 9.587], [-12.943, 1.18, 9.587], [-3.406, 8.26, 9.587], [-6.585, 5.9, 9.587], [-3.255, 1.18, 9.587], [-8.25, 8.26, 9.587], [-8.099, 1.18, 9.587], [-12.186, 3.54, 9.263], [-13.852, 5.9, 9.263], [-2.498, 3.54, 9.263], [-15.517, 8.26, 9.263], [-4.163, 5.9, 9.263], [-7.342, 3.54, 9.263], [-0.833, 1.18, 9.263], [-5.828, 8.26, 9.263], [-9.007, 5.9, 9.263], [-5.677, 1.18, 9.263], [-10.673, 8.26, 9.263], [-10.521, 1.18, 9.263], [-8.175, 4.72, 7.121], [-9.84, 7.08, 7.121], [-13.019, 4.72, 7.121], [-9.689, 0.0, 7.121], [-14.684, 7.08, 7.121], [-3.33, 4.72, 7.121], [-11.354, 2.36, 7.121], [0.0, 0.0, 7.121], [-4.996, 7.08, 7.121], [-1.665, 2.36, 7.121], [-4.844, 0.0, 7.121], [-6.51, 2.36, 7.121], [-10.597, 4.72, 7.504], [-12.262, 7.08, 7.504], [-0.908, 4.72, 7.504], [-12.111, 0.0, 7.504], [-2.574, 7.08, 7.504], [-5.753, 4.72, 7.504], [-13.776, 2.36, 7.504], [-2.422, 0.0, 7.504], [-7.418, 7.08, 7.504], [-4.087, 2.36, 7.504], [-7.266, 0.0, 7.504], [-8.932, 2.36, 7.504]]}}, {"contact_thickness": "6 planes", "contact_strains": [-0.0021, -0.0406], "area_A2": 137.18, "weight": 0.5, "values": {"electron_barrier_eV": 0.326, "hole_barrier_eV": 1.727, "work_function_of_slab_underside_eV": 4.809, "vacuum_level_change_on_adding_sheet_eV": 0.358, "rigid_work_of_separation_J_per_m2": 0.43, "spacing_between_outer_planes_A": 2.932}, "largest_force_eV_per_A": 0.039, "structure_from_learned_potential": {"cell_A": [[-1.817, 9.439, 0.0], [-14.533, 0.0, 0.0], [0.0, 0.0, 30.654]], "symbols": ["Hf", "S", "S", "Hf", "S", "S", "Hf", "S", "S", "Hf", "S", "S", "Hf", "S", "S", "Hf", "S", "S", "Hf", "S", "S", "Hf", "S", "S", "Hf", "S", "S", "Hf", "S", "S", "Hf", "S", "S", "Hf", "S", "S", "Zn", "Zn", "Zn", "Zn", "Zn", "Zn", "Zn", "Zn", "Zn", "Zn", "Zn", "Zn", "Cu", "Cu", "Cu", "Cu", "Cu", "Cu", "Cu", "Cu", "Cu", "Cu", "Cu", "Cu", "Zn", "Zn", "Zn", "Zn", "Zn", "Zn", "Zn", "Zn", "Zn", "Zn", "Zn", "Zn", "Cu", "Cu", "Cu", "Cu", "Cu", "Cu", "Cu", "Cu", "Cu", "Cu", "Cu", "Cu", "Zn", "Zn", "Zn", "Zn", "Zn", "Zn", "Zn", "Zn", "Zn", "Zn", "Zn", "Zn", "Cu", "Cu", "Cu", "Cu", "Cu", "Cu", "Cu", "Cu", "Cu", "Cu", "Cu", "Cu", "Zn", "Zn", "Zn", "Zn", "Zn", "Zn", "Zn", "Zn", "Zn", "Zn", "Zn", "Zn", "Cu", "Cu", "Cu", "Cu", "Cu", "Cu", "Cu", "Cu", "Cu", "Cu", "Cu", "Cu", "Zn", "Zn", "Zn", "Zn", "Zn", "Zn", "Zn", "Zn", "Zn", "Zn", "Zn", "Zn", "Cu", "Cu", "Cu", "Cu", "Cu", "Cu", "Cu", "Cu", "Cu", "Cu", "Cu", "Cu", "Zn", "Zn", "Zn", "Zn", "Zn", "Zn", "Zn", "Zn", "Zn", "Zn", "Zn", "Zn", "Cu", "Cu", "Cu", "Cu", "Cu", "Cu", "Cu", "Cu", "Cu", "Cu", "Cu", "Cu"], "positions_A": [[-17.809, 6.536, 22.256], [-17.814, 8.648, 23.636], [-16.012, 7.563, 20.742], [-19.644, 9.68, 22.217], [-19.643, 11.779, 23.625], [-17.837, 10.744, 20.732], [-21.48, 12.806, 22.204], [-21.465, 14.899, 23.639], [-19.64, 13.886, 20.762], [-14.178, 6.538, 22.214], [-14.196, 8.635, 23.632], [-12.372, 7.559, 20.716], [-15.99, 9.683, 22.183], [-16.0, 11.764, 23.634], [-14.177, 10.731, 20.719], [-17.798, 12.828, 22.218], [-17.807, 14.915, 23.654], [-15.989, 13.877, 20.733], [-10.573, 6.509, 22.213], [-10.567, 8.611, 23.64], [-8.754, 7.55, 20.73], [-12.375, 9.655, 22.194], [-12.375, 11.752, 23.637], [-10.562, 10.702, 20.719], [-14.177, 12.819, 22.214], [-14.196, 14.911, 23.65], [-12.38, 13.864, 20.715], [-6.949, 6.504, 22.227], [-6.929, 8.615, 23.629], [-5.1, 7.547, 20.762], [-8.764, 9.651, 22.205], [-8.753, 11.756, 23.624], [-6.926, 10.699, 20.736], [-10.583, 12.801, 22.198], [-10.572, 14.894, 23.643], [-8.759, 13.866, 20.731], [0.018, -0.005, 18.12], [-1.677, 2.332, 18.194], [-4.824, 0.026, 18.15], [-3.323, 4.721, 18.257], [-6.517, 2.366, 18.099], [-9.658, 0.023, 18.158], [-4.992, 7.085, 18.252], [-8.145, 4.74, 18.16], [-11.389, 2.332, 18.154], [-9.806, 7.098, 18.196], [-13.047, 4.704, 18.183], [-14.704, 7.061, 18.162], [-2.406, -0.029, 17.636], [-4.088, 2.392, 17.644], [-7.247, -0.002, 17.628], [-5.722, 4.729, 17.657], [-8.96, 2.404, 17.672], [-12.081, -0.048, 17.654], [-7.391, 7.086, 17.64], [-10.599, 4.724, 17.783], [-13.8, 2.367, 17.627], [-12.251, 7.071, 17.758], [-0.931, 4.712, 17.649], [-2.592, 7.072, 17.656], [-12.943, 1.18, 15.548], [-14.609, 3.54, 15.548], [-3.255, 1.18, 15.548], [-1.741, 5.9, 15.548], [-4.92, 3.54, 15.548], [-8.099, 1.18, 15.548], [-3.406, 8.26, 15.548], [-6.585, 5.9, 15.548], [-9.764, 3.54, 15.548], [-8.25, 8.26, 15.548], [-11.43, 5.9, 15.548], [-13.095, 8.26, 15.548], [-0.833, 1.18, 16.029], [-2.498, 3.54, 16.029], [-5.677, 1.18, 16.029], [-4.163, 5.9, 16.029], [-7.342, 3.54, 16.029], [-10.521, 1.18, 16.029], [-5.828, 8.26, 16.029], [-9.007, 5.9, 16.029], [-12.186, 3.54, 16.029], [-10.673, 8.26, 16.029], [-13.852, 5.9, 16.029], [-15.517, 8.26, 16.029], [-11.354, 2.36, 13.838], [-13.019, 4.72, 13.838], [-1.665, 2.36, 13.838], [-14.684, 7.08, 13.838], [-3.33, 4.72, 13.838], [-6.51, 2.36, 13.838], [0.0, 0.0, 13.838], [-4.996, 7.08, 13.838], [-8.175, 4.72, 13.838], [-4.844, 0.0, 13.838], [-9.84, 7.08, 13.838], [-9.689, 0.0, 13.838], [-13.776, 2.36, 13.398], [-0.908, 4.72, 13.398], [-4.087, 2.36, 13.398], [-2.574, 7.08, 13.398], [-5.753, 4.72, 13.398], [-8.932, 2.36, 13.398], [-2.422, 0.0, 13.398], [-7.418, 7.08, 13.398], [-10.597, 4.72, 13.398], [-7.266, 0.0, 13.398], [-12.262, 7.08, 13.398], [-12.111, 0.0, 13.398], [-9.764, 3.54, 11.301], [-11.43, 5.9, 11.301], [-14.609, 3.54, 11.301], [-13.095, 8.26, 11.301], [-1.741, 5.9, 11.301], [-4.92, 3.54, 11.301], [-12.943, 1.18, 11.301], [-3.406, 8.26, 11.301], [-6.585, 5.9, 11.301], [-3.255, 1.18, 11.301], [-8.25, 8.26, 11.301], [-8.099, 1.18, 11.301], [-12.186, 3.54, 11.726], [-13.852, 5.9, 11.726], [-2.498, 3.54, 11.726], [-15.517, 8.26, 11.726], [-4.163, 5.9, 11.726], [-7.342, 3.54, 11.726], [-0.833, 1.18, 11.726], [-5.828, 8.26, 11.726], [-9.007, 5.9, 11.726], [-5.677, 1.18, 11.726], [-10.673, 8.26, 11.726], [-10.521, 1.18, 11.726], [-8.175, 4.72, 9.561], [-9.84, 7.08, 9.561], [-13.019, 4.72, 9.561], [-9.689, 0.0, 9.561], [-14.684, 7.08, 9.561], [-3.33, 4.72, 9.561], [-11.354, 2.36, 9.561], [0.0, 0.0, 9.561], [-4.996, 7.08, 9.561], [-1.665, 2.36, 9.561], [-4.844, 0.0, 9.561], [-6.51, 2.36, 9.561], [-10.597, 4.72, 9.155], [-12.262, 7.08, 9.155], [-0.908, 4.72, 9.155], [-12.111, 0.0, 9.155], [-2.574, 7.08, 9.155], [-5.753, 4.72, 9.155], [-13.776, 2.36, 9.155], [-2.422, 0.0, 9.155], [-7.418, 7.08, 9.155], [-4.087, 2.36, 9.155], [-7.266, 0.0, 9.155], [-8.932, 2.36, 9.155], [-6.585, 5.9, 7.0], [-8.25, 8.26, 7.0], [-11.43, 5.9, 7.0], [-8.099, 1.18, 7.0], [-13.095, 8.26, 7.0], [-1.741, 5.9, 7.0], [-9.764, 3.54, 7.0], [-12.943, 1.18, 7.0], [-3.406, 8.26, 7.0], [-14.609, 3.54, 7.0], [-3.255, 1.18, 7.0], [-4.92, 3.54, 7.0], [-9.007, 5.9, 7.447], [-10.673, 8.26, 7.447], [-13.852, 5.9, 7.447], [-10.521, 1.18, 7.447], [-15.517, 8.26, 7.447], [-4.163, 5.9, 7.447], [-12.186, 3.54, 7.447], [-0.833, 1.18, 7.447], [-5.828, 8.26, 7.447], [-2.498, 3.54, 7.447], [-5.677, 1.18, 7.447], [-7.342, 3.54, 7.447]]}, "structure_after_dft": {"cell_A": [[-1.817, 9.439, 0.0], [-14.533, 0.0, 0.0], [0.0, 0.0, 30.654]], "symbols": ["Hf", "S", "S", "Hf", "S", "S", "Hf", "S", "S", "Hf", "S", "S", "Hf", "S", "S", "Hf", "S", "S", "Hf", "S", "S", "Hf", "S", "S", "Hf", "S", "S", "Hf", "S", "S", "Hf", "S", "S", "Hf", "S", "S", "Zn", "Zn", "Zn", "Zn", "Zn", "Zn", "Zn", "Zn", "Zn", "Zn", "Zn", "Zn", "Cu", "Cu", "Cu", "Cu", "Cu", "Cu", "Cu", "Cu", "Cu", "Cu", "Cu", "Cu", "Zn", "Zn", "Zn", "Zn", "Zn", "Zn", "Zn", "Zn", "Zn", "Zn", "Zn", "Zn", "Cu", "Cu", "Cu", "Cu", "Cu", "Cu", "Cu", "Cu", "Cu", "Cu", "Cu", "Cu", "Zn", "Zn", "Zn", "Zn", "Zn", "Zn", "Zn", "Zn", "Zn", "Zn", "Zn", "Zn", "Cu", "Cu", "Cu", "Cu", "Cu", "Cu", "Cu", "Cu", "Cu", "Cu", "Cu", "Cu", "Zn", "Zn", "Zn", "Zn", "Zn", "Zn", "Zn", "Zn", "Zn", "Zn", "Zn", "Zn", "Cu", "Cu", "Cu", "Cu", "Cu", "Cu", "Cu", "Cu", "Cu", "Cu", "Cu", "Cu", "Zn", "Zn", "Zn", "Zn", "Zn", "Zn", "Zn", "Zn", "Zn", "Zn", "Zn", "Zn", "Cu", "Cu", "Cu", "Cu", "Cu", "Cu", "Cu", "Cu", "Cu", "Cu", "Cu", "Cu", "Zn", "Zn", "Zn", "Zn", "Zn", "Zn", "Zn", "Zn", "Zn", "Zn", "Zn", "Zn", "Cu", "Cu", "Cu", "Cu", "Cu", "Cu", "Cu", "Cu", "Cu", "Cu", "Cu", "Cu"], "positions_A": [[-17.81, 6.528, 22.249], [-17.825, 8.637, 23.636], [-15.997, 7.556, 20.77], [-19.642, 9.677, 22.208], [-19.643, 11.768, 23.631], [-17.829, 10.738, 20.739], [-21.474, 12.813, 22.226], [-21.454, 14.901, 23.657], [-19.643, 13.881, 20.758], [-14.182, 6.524, 22.262], [-14.207, 8.632, 23.673], [-12.367, 7.56, 20.8], [-15.993, 9.673, 22.202], [-16.016, 11.757, 23.66], [-14.165, 10.733, 20.769], [-17.805, 12.819, 22.226], [-17.827, 14.902, 23.672], [-15.981, 13.877, 20.776], [-10.571, 6.518, 22.283], [-10.556, 8.626, 23.693], [-8.765, 7.555, 20.786], [-12.379, 9.663, 22.254], [-12.374, 11.76, 23.696], [-10.567, 10.714, 20.786], [-14.184, 12.817, 22.266], [-14.199, 14.908, 23.709], [-12.376, 13.874, 20.802], [-6.944, 6.514, 22.257], [-6.912, 8.621, 23.652], [-5.109, 7.54, 20.761], [-8.757, 9.661, 22.244], [-8.733, 11.762, 23.664], [-6.941, 10.704, 20.756], [-10.576, 12.812, 22.26], [-10.552, 14.904, 23.698], [-8.77, 13.872, 20.776], [0.008, -0.005, 17.983], [-1.672, 2.318, 18.077], [-4.837, 0.034, 18.028], [-3.324, 4.713, 18.192], [-6.512, 2.364, 17.978], [-9.67, 0.011, 18.027], [-5.012, 7.093, 18.181], [-8.145, 4.721, 18.043], [-11.375, 2.345, 18.029], [-9.825, 7.081, 18.073], [-13.04, 4.72, 18.068], [-14.712, 7.068, 18.022], [-2.416, -0.03, 17.601], [-4.084, 2.388, 17.599], [-7.255, -0.01, 17.602], [-5.722, 4.734, 17.613], [-8.946, 2.374, 17.63], [-12.095, -0.026, 17.624], [-7.408, 7.096, 17.614], [-10.595, 4.717, 17.692], [-13.794, 2.371, 17.596], [-12.265, 7.082, 17.684], [-0.927, 4.698, 17.61], [-2.607, 7.072, 17.619], [-12.943, 1.18, 15.552], [-14.609, 3.54, 15.552], [-3.255, 1.18, 15.552], [-1.741, 5.9, 15.552], [-4.92, 3.54, 15.552], [-8.099, 1.18, 15.552], [-3.406, 8.26, 15.552], [-6.585, 5.9, 15.552], [-9.764, 3.54, 15.552], [-8.25, 8.26, 15.552], [-11.43, 5.9, 15.552], [-13.095, 8.26, 15.552], [-0.833, 1.18, 15.914], [-2.498, 3.54, 15.914], [-5.677, 1.18, 15.914], [-4.163, 5.9, 15.914], [-7.342, 3.54, 15.914], [-10.521, 1.18, 15.914], [-5.828, 8.26, 15.914], [-9.007, 5.9, 15.914], [-12.186, 3.54, 15.914], [-10.673, 8.26, 15.914], [-13.852, 5.9, 15.914], [-15.517, 8.26, 15.914], [-11.354, 2.36, 13.772], [-13.019, 4.72, 13.772], [-1.665, 2.36, 13.772], [-14.684, 7.08, 13.772], [-3.33, 4.72, 13.772], [-6.51, 2.36, 13.772], [0.0, 0.0, 13.772], [-4.996, 7.08, 13.772], [-8.175, 4.72, 13.772], [-4.844, 0.0, 13.772], [-9.84, 7.08, 13.772], [-9.689, 0.0, 13.772], [-13.776, 2.36, 13.437], [-0.908, 4.72, 13.437], [-4.087, 2.36, 13.437], [-2.574, 7.08, 13.437], [-5.753, 4.72, 13.437], [-8.932, 2.36, 13.437], [-2.422, 0.0, 13.437], [-7.418, 7.08, 13.437], [-10.597, 4.72, 13.437], [-7.266, 0.0, 13.437], [-12.262, 7.08, 13.437], [-12.111, 0.0, 13.437], [-9.764, 3.54, 11.363], [-11.43, 5.9, 11.363], [-14.609, 3.54, 11.363], [-13.095, 8.26, 11.363], [-1.741, 5.9, 11.363], [-4.92, 3.54, 11.363], [-12.943, 1.18, 11.363], [-3.406, 8.26, 11.363], [-6.585, 5.9, 11.363], [-3.255, 1.18, 11.363], [-8.25, 8.26, 11.363], [-8.099, 1.18, 11.363], [-12.186, 3.54, 11.678], [-13.852, 5.9, 11.678], [-2.498, 3.54, 11.678], [-15.517, 8.26, 11.678], [-4.163, 5.9, 11.678], [-7.342, 3.54, 11.678], [-0.833, 1.18, 11.678], [-5.828, 8.26, 11.678], [-9.007, 5.9, 11.678], [-5.677, 1.18, 11.678], [-10.673, 8.26, 11.678], [-10.521, 1.18, 11.678], [-8.175, 4.72, 9.55], [-9.84, 7.08, 9.55], [-13.019, 4.72, 9.55], [-9.689, 0.0, 9.55], [-14.684, 7.08, 9.55], [-3.33, 4.72, 9.55], [-11.354, 2.36, 9.55], [0.0, 0.0, 9.55], [-4.996, 7.08, 9.55], [-1.665, 2.36, 9.55], [-4.844, 0.0, 9.55], [-6.51, 2.36, 9.55], [-10.597, 4.72, 9.249], [-12.262, 7.08, 9.249], [-0.908, 4.72, 9.249], [-12.111, 0.0, 9.249], [-2.574, 7.08, 9.249], [-5.753, 4.72, 9.249], [-13.776, 2.36, 9.249], [-2.422, 0.0, 9.249], [-7.418, 7.08, 9.249], [-4.087, 2.36, 9.249], [-7.266, 0.0, 9.249], [-8.932, 2.36, 9.249], [-6.585, 5.9, 7.109], [-8.25, 8.26, 7.109], [-11.43, 5.9, 7.109], [-8.099, 1.18, 7.109], [-13.095, 8.26, 7.109], [-1.741, 5.9, 7.109], [-9.764, 3.54, 7.109], [-12.943, 1.18, 7.109], [-3.406, 8.26, 7.109], [-14.609, 3.54, 7.109], [-3.255, 1.18, 7.109], [-4.92, 3.54, 7.109], [-9.007, 5.9, 7.479], [-10.673, 8.26, 7.479], [-13.852, 5.9, 7.479], [-10.521, 1.18, 7.479], [-15.517, 8.26, 7.479], [-4.163, 5.9, 7.479], [-12.186, 3.54, 7.479], [-0.833, 1.18, 7.479], [-5.828, 8.26, 7.479], [-2.498, 3.54, 7.479], [-5.677, 1.18, 7.479], [-7.342, 3.54, 7.479]]}}], "notes_on_the_results": {"known_limit": "For monolayer HfS₂ on CuZn(110), the barriers depend on where in the sheet its HSE06 edges are lined up. If r²SCAN+rVV10's potential is read at the face that is away from the contact, in place of the innermost atoms, the electron barrier is about 0.12 eV lower, and the hole barrier as much higher, which is 6% of the sheet's gap. Which reading is the better is untested here, so that is an uncertainty, and not a correction. Both come from the same runs of our DFT code, and differ because the contact doesn't shift the potential evenly through the sheet.", "notes": ["some of the sheet's atoms lie about a bond's length from the contact's, so mixed states may lie in its gap"]}, "run_times": ["starting structure from the learned potential PET-MAD, 2 runs (156 to 180 atoms): 66 to 191 s each on 16 vCPUs (AMD EPYC, Intel Xeon).", "r²SCAN+rVV10 relaxation in our DFT code, 2 runs (156 to 180 atoms): 1,285 to 1,699 s each on 60 vCPUs (AMD EPYC).", "r²SCAN+rVV10 single point in our DFT code, 2 runs (156 to 180 atoms): 293 to 443 s each on 60 vCPUs (AMD EPYC).", "r²SCAN+rVV10 single points on the whole and its two parts in our DFT code, 2 runs (156 to 180 atoms): 672 to 825 s each on 60 vCPUs (AMD EPYC, Intel Xeon)."]}